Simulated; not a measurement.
{"formula": "Ba2FeReO6", "space_group": "I4/mmm", "property": "band gap", "method": {"name": "HSE06, without phonons or spin–orbit coupling", "program": "dft", "known_error": "In our tests on 44 magnetic insulators of 3d metals, HSE06 missed the measured gap, mostly an edge of absorption, by 0.7 eV on average, and was usually too wide."}, "notes": ["Those differ slightly, which adds to the error of any difference between the runs, and can by itself fail a check.", "The least direct gap is taken within one spin.", "HSE06's band edges were sought on its k-mesh, at points where the ground state's bands lie at or near their edges, and where its own levels pointed to a narrower gap. So a place that symmetry doesn't fix is usually taken from those bands, and is only rough.", "HSE06 with spin–orbit coupling isn't set up here for magnets.", "Spin–orbit coupling, which is left out, may change this gap.", "An atomic sphere holds only a third to three quarters of a 4d or 5d ion's spin.", "Coordinates of k are in the reciprocal axes of the conventional cell.", "The remaining notes are on the crystal's structure and ground state.", "A non-collinear magnetic order, of which none was calculated, may be lower.", "The magnetic orders were compared without spin–orbit coupling, which is strong on Re, and can change which is lowest.", "r²SCAN+U can choose the wrong magnetic order, or give one to a crystal that really has none.", "With a U, an order of the d orbitals can distort a crystal far more than it really does."], "caution": "Some of these results are doubtful; see the notes after them.", "structure": {"cell": {"a": 5.789, "c": 8}, "sites": [["Ba", "4d", 0, 0.5, 0.25], ["Fe", "2a", 0, 0, 0], ["Re", "2b", 0, 0, 0.5], ["O", "4e", 0, 0, 0.2563], ["O", "8h", 0.2664, 0.2664, 0]], "relaxed_in": "r²SCAN+U (U = 2.5 eV on Fe)", "starting_structure": "a calculated one from the Materials Project"}, "values": {"band_gap_eV": 0.29, "gap_type": "indirect", "valence_top_at": "zone-boundary point k = (0, 0, 1)", "conduction_bottom_at": "Γ", "least_direct_gap_eV": 1.13, "least_direct_gap_at": "near k = (0.2, 0, 1)", "band_gap_with_spin_orbit_eV": null, "sizes_of_the_largest_moments_within_atomic_spheres_μB": {"Fe": 3.48, "Re": 0.44}}, "ground_state": {"method": "r²SCAN+U", "program": "dft", "energy_above_hull_meV_per_atom": 0, "band_gap_eV": 0.0, "band_gap_with_spin_orbit_eV": 0.0, "magnetic_order": "ferrimagnetic"}, "notes_on_the_results": {"notes": ["Both edges belong to the minority spin.", "HSE06's state is the lower of two that were found with the d or f orbitals filled differently, by 14 meV per atom.", "HSE06 can hold up moments and open a false gap in a compound of a 4d or 5d metal that is really a metal, as many ruthenates and molybdates are.", "The remaining notes are on the crystal's structure and ground state.", "The crystal's relaxation began in space group Fm-3m with 10 atoms in the primitive cell, and didn't keep that symmetry.", "The crystal comes out as a metal with its U, which suits insulators: a U favours moments, and an order of charges or orbitals that would open a gap can be missed.", "Spin–orbit coupling takes the ground state's density of states at the Fermi level from 0.28 to 0.20 per eV per atom."]}, "run_times": {"this_property": ["HSE06 single point with band energies, 3 runs (10 atoms, 5×5×5 k-mesh, spin-polarised): from 3.0 min (bands at 7 k-points) to 5.0 min (bands at 14 k-points) on 16 vCPUs (AMD EPYC), summing to 12 min.", "PBEsol+U single point, 4 runs (10 atoms, 16 k-points, spin-polarised): 5 to 6 s each on 4 vCPUs (AMD EPYC), summing to 23 s.", "PBEsol+U search for the lowest filling of the orbitals (10 atoms, 16 k-points, spin-polarised, light settings): 51 s on 4 vCPUs (AMD EPYC).", "PBEsol+U single point (10 atoms, 16 k-points, spin-polarised): 6 s on 4 vCPUs (AMD EPYC).", "Together these used 3.3 vCPU-hours."]}}